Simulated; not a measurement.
{"defect": "interstitial H", "place": "8.7 Å from the electrode's outer plane at interface 1, in the amorphous HfO₂", "stack": "amorphous HfO₂ between W(110) electrodes", "series": ["Interstitial H, in a stack of amorphous HfO₂ between W(110) electrodes, by its depth", "Interstitials in the middle of the oxide, in a stack of amorphous HfO₂ between W(110) electrodes, by the element", "Interstitial H in the middle of the oxide, for amorphous HfO₂ between electrodes, by the electrode"], "model": "The clean cell has 236 atoms and an area of 114 Å², with sides of 10.4 and 11.0 Å. It repeats the electrode and the oxide with no vacuum, so it's a shorted capacitor with two interfaces, whose outer planes of metal are 19.4 Å apart. The electrode is 5 atomic planes of bcc W(110). It has r²SCAN's lattice. The oxide has its exact formula, with no further oxygen for the electrode. So thin a glass lies partly in layers along the electrodes. In r²SCAN this glass's bands lie about 0.3 eV lower in its middle than near its faces, which a charged defect feels, and which the given edges average out. The learned potential PET-MAD melted the oxide and cooled it over 19 ps to its bulk's density, with springs that kept the electrode whole and the layers from mixing. r²SCAN took one of 2 such stacks, in which less space charge was frozen than in the lowest, moved oxygen between its faces and its middle to let out a frozen charge, tried 56 local disturbances on it (none of the last round lowered it by over 0.06 eV), and relaxed its atoms and period. It is one model, and a real interface has many structures. A barrier comes from a straight line through the oxide's inner potentials, extended towards the metal, though in a glass they can bend. ", "method": "Plane-wave PAW DFT, with waves that fade out about a cutoff of 510 eV and end at 561, a shifted 2×2×1 k-mesh and 0.2 eV of Gaussian smearing, extrapolated to none. The meta-GGA r²SCAN and the screened hybrid HSE06 each relaxed all the atoms, and the meta-GGA LAK is a single point on r²SCAN's structures. Each functional's last run had a search for lower electronic states, and a free spin unless a note says otherwise. A hybrid gives the oxide the widest gap of these, and is the least suited to the metal. The learned potential PET-MAD relaxed 26 starts at this site. r²SCAN relaxed 3 of the resulting forms, and then the lowest with its ions moved as for a higher and a lower charge. HSE06 began from r²SCAN's lowest, from any near rival of another charge, and with those moves if a level lay near the Fermi level. Before r²SCAN's lowest form was chosen, another learned potential relaxed 64 distortions of the best so far, and r²SCAN relaxed 1 of the new forms that it gave. The lattice is the clean stack's. Every formation energy includes r²SCAN's step to a 4×4×1 mesh, which is −0.01 eV. The oxide's band edges are its bulk's in the same functional, lined up by the potential at its inner atoms. A glass's lie in the tails of its bands. The cell is neutral, so any charge on the defect comes from the electrodes, whose Fermi level sets it. Every value is for this cell's 8.8 × 10¹³ defects per cm², with no correction to a lone defect. Inside the oxide that density favours smaller charges, lowers a positive defect's levels and raises a negative one's. No value has vibrations or temperature.", "known_errors": "Against 10 measured barriers for electrons, in stacks with stoichiometric interfaces, HSE06 was 1.34 eV off on average (42% of their size), mostly too low. That failed our check, as it did no better between like cases than predicting no change. Against 8 measured barriers for electrons, in stacks with oxidised interfaces, HSE06 was 0.80 eV off on average (25% of their size), mostly too low. That failed our check, as it did no better between like cases than predicting no change. A defect's shift of the barrier had the measured sign in 9 of 9 cases in HSE06, as a median over sites, though 7 of those medians were under 0.1 eV. No formation energy or size of a shift was checked. Where this model's barriers differ from a real gate's, a defect inside the oxide can take another charge there, and its energy differs by about its charge times that. In r²SCAN, doubling the cell's area (at one k-point) lowered the formation energies of charged defects inside the oxide by 0.07 to 0.21 eV in HfO₂ (four cases, averaging 3.5% of their mean size) and by 0.4 to 0.5 eV in SiO₂ (three, 23%). It moved two in amorphous Al₂O₃ by −0.1 and +0.7 eV, the second of which had rebuilt the small cell's glass, and two at an interface by up to 0.06 eV. A harder search, from other random starts, agreed within 0.02 eV in 22 of 23 sampled cases, and lowered one O vacancy in a glass by 1.4 eV (23%). Both used only PET-MAD. Further starts from another learned potential lowered 5 of 50 cases by over 0.1 eV, by a median of 0.4 eV (19%) and up to 4.8, and the method says whether this case had those. No search annealed, so a lower form can still be missed, above all in a glass.", "notes": ["In HSE06 and r²SCAN the bonding also changed over 5 Å from the defect (Hf144–O221, Hf157–O161, O191–Hf235 and O164–Hf216), which is particular to this model, and the bands' shifts include that dipole.", "Only places within 3 to 4 Å of one void were tried, and in a glass a search from 1 Å away has ended half an eV apart."], "conventions": "A formation energy exchanges atoms with H₂ molecules. Edges and peaks count from the Fermi level, and the near atoms' places from the defect, with z rising through the oxide from interface 1 to 2. The barrier runs from the Fermi level to the oxide's conduction edge, and HSE06's is for its own relaxed stack. The bands' shift fades towards a far electrode because the two are shorted. A peak is one in the density of Kohn–Sham states on the oxide's atoms near the defect, between −5 and +2.8 eV, and isn't a charge transition level. An orbital of both spins that lay wholly on those atoms would count as two states. The defect's charge state counts from the clean site, and is inferred from the count of electrons, the spin and the electrode's gain of Bader electrons, where those agree. Other charge states are given if they were found within 0.7 eV in r²SCAN, or 0.35 in HSE06. The electrode's gain is a tenth to four fifths of the charge, since the oxide's polarisation offsets part of it, and its outer layer can take part.", "formation_energy_eV": {"HSE06": 0.24, "LAK": 0.13, "r²SCAN": 0.12}, "inferred_charge_state": {"HSE06": "−1", "LAK": "−1", "r²SCAN": "−1"}, "other_charge_states_found_eV_higher": {"LAK": {"+1": 0.21}, "r²SCAN": {"+1": 0.51}}, "electron_barrier_of_the_clean_interface_eV": {"HSE06": 1.52, "LAK": 1.29, "r²SCAN": 1.22}, "agreement_of_the_functionals": {"formation_energy": "the same sign in all, with a spread of 0.12 eV, or 73% of its mean size"}, "relaxed_structure": {"HSE06": {"bonds_angstrom": {"H237": {"Hf225": 1.92, "Hf108": 2.07}}, "new_bonds_between_host_atoms_angstrom": {"Hf94–O174": 2.32, "O120–Hf235": 2.82, "Hf150–O210": 2.14, "O212–Hf220": 2.48}, "broken_bonds_angstrom": {"Hf107–O210": 2.87, "O120–Hf125": 2.85, "Hf133–O230": 2.96, "Hf144–O221": 3.03, "Hf157–O161": 3.01, "O191–Hf235": 3.06}, "largest_move_of_a_host_atom_angstrom": {"within 5 Å": 0.82, "beyond": 0.43}, "near_atoms_angstrom": {"H237": [0.0, 0.0, 0.0], "Hf225": [-1.27, 1.36, -0.49], "Hf108": [1.94, 0.52, -0.49], "O210": [0.26, 1.25, -1.88], "O233": [1.63, 0.03, 1.6], "O104": [-1.11, 1.57, 1.69], "O174": [-2.47, -0.35, 0.74], "O114": [1.46, 2.22, 0.59], "O230": [-2.17, -0.01, -1.66], "O88": [2.05, -1.48, -1.34], "O203": [0.46, -2.8, 0.81], "Hf217": [0.88, 1.79, 2.52], "Hf152": [-1.96, -0.11, 2.73], "Hf113": [-2.68, -1.95, -0.66], "O124": [-1.22, -2.38, -2.09], "Hf107": [-1.27, -0.69, -3.34], "O211": [-0.34, 3.53, -0.84]}}, "r²SCAN": {"bonds_angstrom": {"H237": {"Hf225": 1.92, "Hf108": 2.07}}, "new_bonds_between_host_atoms_angstrom": {"Hf94–O174": 2.3, "O120–Hf235": 2.69, "Hf150–O210": 2.11, "O212–Hf220": 2.42}, "broken_bonds_angstrom": {"Hf107–O210": 2.88, "O120–Hf125": 2.94, "Hf133–O230": 3.0, "Hf144–O221": 3.03, "Hf157–O161": 2.98, "O164–Hf216": 2.96, "O191–Hf235": 3.16}, "largest_move_of_a_host_atom_angstrom": {"within 5 Å": 0.82, "beyond": 0.45}}}, "other_minima_without_the_electronic_search": {"HSE06": [{"eV_higher": 0.51, "bonded_to": "one O"}], "r²SCAN": [{"eV_higher": 0.13, "bonded_to": "two Hf"}, {"eV_higher": 0.51, "bonded_to": "one O"}, {"eV_higher": 0.7, "bonded_to": "one O"}, {"eV_higher": 0.76, "bonded_to": "one O"}]}, "electrons": {"HSE06": {"oxide_edges_nearest_the_defect_in_the_clean_stack_eV": {"valence": -4.04, "conduction": 1.52}, "those_edges_as_the_layer_of_defects_shifts_them_eV": {"valence": -3.83, "conduction": 1.73}, "peaks_that_it_adds_in_that_gap": [{"eV": -3.52, "state": "filled", "states_on_the_near_atoms": 1.5, "mostly_on": ["H237", "O233", "O210"]}], "bader_electrons_gained_by_the_electrode": -0.32, "bader_charges": {"H237": -0.56, "Hf225": 2.67, "Hf108": 2.73}, "their_changes_from_the_clean_stack": {"Hf225": -0.07, "Hf108": -0.02}, "spin_on_the_near_atoms_muB": 0.0, "shift_of_the_oxide's_bands_eV_by_distance_from_that_interface": {"4 Å": 0.08, "6 Å": 0.2, "10 Å": 0.22, "13 Å": 0.19, "16 Å": 0.12}}, "LAK": {"oxide_edges_nearest_the_defect_in_the_clean_stack_eV": {"valence": -3.34, "conduction": 1.25}, "those_edges_as_the_layer_of_defects_shifts_them_eV": {"valence": -3.09, "conduction": 1.5}, "peaks_that_it_adds_in_that_gap": "none found", "bader_electrons_gained_by_the_electrode": -0.34, "bader_charges": {"H237": -0.58, "Hf225": 2.67, "Hf108": 2.74}, "their_changes_from_the_clean_stack": {"Hf225": -0.06, "Hf108": -0.01}, "spin_on_the_near_atoms_muB": 0.0, "shift_of_the_oxide's_bands_eV_by_distance_from_that_interface": {"4 Å": 0.07, "6 Å": 0.24, "10 Å": 0.24, "13 Å": 0.22, "16 Å": 0.12}}, "r²SCAN": {"oxide_edges_nearest_the_defect_in_the_clean_stack_eV": {"valence": -3.26, "conduction": 1.19}, "those_edges_as_the_layer_of_defects_shifts_them_eV": {"valence": -3.02, "conduction": 1.43}, "peaks_that_it_adds_in_that_gap": "none found", "bader_electrons_gained_by_the_electrode": -0.31, "bader_charges": {"H237": -0.55, "Hf225": 2.62, "Hf108": 2.69}, "their_changes_from_the_clean_stack": {"Hf225": -0.06, "Hf108": -0.01}, "spin_on_the_near_atoms_muB": 0.0, "shift_of_the_oxide's_bands_eV_by_distance_from_that_interface": {"4 Å": 0.07, "6 Å": 0.24, "10 Å": 0.23, "13 Å": 0.21, "16 Å": 0.11}}}, "run_times": ["search of the defect's forms with the learned potential PET-MAD (237 atoms): 308 s on 16 vCPUs (Intel Xeon).", "relaxation with r²SCAN, 2 runs (236 atoms): 138 to 659 s each on 16 vCPUs (AMD EPYC).", "single point with r²SCAN, 5 runs (236 to 237 atoms): 288 to 1,184 s each on 32 vCPUs (AMD EPYC, Intel Xeon).", "relaxation with r²SCAN, 6 runs (237 atoms): 446 to 1,400 s each on 32 vCPUs (AMD EPYC, Intel Xeon).", "relaxations with a learned potential, and not DFT (237 atoms): 16 s on one shared H100.", "single point with HSE06, 2 runs (236 atoms): 256 to 273 s each on one H200.", "relaxation with HSE06, 3 runs (236 to 237 atoms): 62 to 72 s each on one H200.", "single point with HSE06 (237 atoms): 310 s on one H100.", "relaxation with HSE06 (236 atoms): 74 s on one H100.", "single point with LAK, 3 runs (236 to 237 atoms): 2,536 to 3,771 s each on 32 vCPUs (AMD EPYC, Intel Xeon)."]}